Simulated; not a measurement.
{"formula": "Mn3Cr2V(PO4)6", "space_group": "P1", "property": "orbital make-up of the electronic states", "method": {"name": "r²SCAN+U (U = 1.7 eV on Mn, 1 eV on Cr and 1 eV on V), with Löwdin's projections of the states", "program": "our DFT code", "known_error": "In our tests on eleven compounds of Cr to Ni, VASP's U, which acts on other orbitals than our DFT code's, gave the d states 1 to 9 points more of the valence edge, in one made the lowest empty state another band's, and moved the d states' centre up by up to 0.4 eV and the anion's p down by up to 0.6 in the five where those were compared, while another choice of orbitals often changes a share by 10 to 60% of itself."}, "notes": ["Our DFT code projects the states on free atoms' orbitals, made orthogonal by Löwdin's method, and our own script averages over energy, so counts and shares are approximate.", "A shell's centre is the mean energy of the middle 80% of its filled states, over all its element's atoms, and its marks are the means around their 10% and 90% points. Its count includes its share of the bonds, so a formally empty shell has one too.", "What a shell has below the lowest energy that is counted, as in the 2s bands of N, O and F, is left out, so its count can be short.", "Energies are from the valence-band top, and states are counted down to −12 eV. A shell may have gaps between its marks, so its centre is a mean and needn't be a level. Weight in a distant band can pull a mark far out, and the centre too.", "The U lowers the filled states of the shell that it acts on and raises the empty ones, so these figures depend on its size.", "The shares of the highest filled and the lowest empty state are means over any states that are degenerate with them. Those within 0.3 eV can differ, since a flatter band nearby can outweigh that state.", "The rest of the states lies in shells that aren't named, such as most elements' outer s, or in no orbital, as between the atoms. Most metals' empty p shells aren't projected on, so their neighbours' counts and shares take in part of that weight.", "The remaining notes are on the crystal's structure and ground state.", "In our tests on oxides, the gap in r²SCAN with a U missed measured ones by 0.5 eV on average, and was about as often too wide as too narrow.", "r²SCAN+U can choose the wrong magnetic order, or give one to a crystal that really has none.", "With a U, an order of the d orbitals can distort a crystal far more than it really does."], "caution": "The crystal's structure or ground state is in some doubt; see the notes after the results.", "structure": {"cell": {"a": 8.24, "b": 8.243, "c": 8.383, "alpha": 62.2, "beta": 62.35, "gamma": 62.45}, "sites": [["Mn", "1a", 0, 0, 0], ["Mn", "1a", 0.2049, 0.206, 0.2073], ["Mn", "1a", 0.4904, 0.5073, 0.498], ["Cr", "1a", 0.3525, 0.3552, 0.3562], ["Cr", "1a", 0.847, 0.8585, 0.8536], ["V", "1a", 0.7042, 0.7056, 0.7131], ["P", "1a", 0.1025, 0.8052, 0.4166], ["P", "1a", 0.2982, 0.6095, 0.9088], ["P", "1a", 0.4051, 0.1102, 0.8018], ["P", "1a", 0.6066, 0.9024, 0.307], ["P", "1a", 0.8001, 0.4037, 0.104], ["P", "1a", 0.8927, 0.3111, 0.6028], ["O", "1a", 0.0355, 0.8496, 0.2586], ["O", "1a", 0.0941, 0.3105, 0.4586], ["O", "1a", 0.0957, 0.772, 0.924], ["O", "1a", 0.1703, 0.9516, 0.4024], ["O", "1a", 0.2434, 0.0411, 0.8451], ["O", "1a", 0.2605, 0.5987, 0.4285], ["O", "1a", 0.2965, 0.4637, 0.1079], ["O", "1a", 0.3281, 0.5397, 0.7591], ["O", "1a", 0.3845, 0.1752, 0.9503], ["O", "1a", 0.4213, 0.2627, 0.5977], ["O", "1a", 0.4567, 0.1033, 0.306], ["O", "1a", 0.4602, 0.6934, 0.8462], ["O", "1a", 0.533, 0.75, 0.3363], ["O", "1a", 0.5949, 0.415, 0.2486], ["O", "1a", 0.6091, 0.9477, 0.7787], ["O", "1a", 0.688, 0.8381, 0.4661], ["O", "1a", 0.7352, 0.3664, 0.5243], ["O", "1a", 0.7606, 0.9229, 0.1034], ["O", "1a", 0.7773, 0.6099, 0.9454], ["O", "1a", 0.8363, 0.4621, 0.6947], ["O", "1a", 0.8565, 0.2433, 0.0283], ["O", "1a", 0.9022, 0.1067, 0.7501], ["O", "1a", 0.9417, 0.7767, 0.6194], ["O", "1a", 0.9457, 0.3824, 0.1758]], "relaxed_in": "r²SCAN+U (U = 1.7 eV on Mn, 1 eV on Cr and 1 eV on V)", "starting_structure": "a calculated one from the Materials Project"}, "values": {"filled_shells": {"Mn 3d": {"electrons_per_atom": 5.0, "centre_eV": -3.67, "lower_mark_eV": -7.1, "upper_mark_eV": -0.7}, "Cr 3d": {"electrons_per_atom": 4.0, "centre_eV": -4.02, "lower_mark_eV": -7.3, "upper_mark_eV": -2.1}, "V 3d": {"electrons_per_atom": 2.9, "centre_eV": -4.34, "lower_mark_eV": -8.6, "upper_mark_eV": -0.8}, "P 3p": {"electrons_per_atom": 1.0, "centre_eV": -6.82, "lower_mark_eV": -8.4, "upper_mark_eV": -3.7}, "O 2p": {"electrons_per_atom": 5.0, "centre_eV": -4.66, "lower_mark_eV": -8.4, "upper_mark_eV": -2.0}}, "shares_within_0.3_eV_of_the_valence_band_top_percent": {"Mn 3d": 58, "O 2p": 30, "V 3d": 3, "P 3p": 2, "Cr 3d": 1, "the rest": 5}, "shares_within_0.3_eV_of_the_conduction_band_bottom_percent": {"Mn 3d": 51, "O 2p": 27, "V 3d": 8, "Cr 3d": 4, "P 3p": 2, "the rest": 9}, "shares_of_the_highest_filled_state_percent": {"Mn 3d": 58, "O 2p": 33, "V 3d": 2, "P 3p": 2, "Cr 3d": 1, "the rest": 5}, "shares_of_the_lowest_empty_state_percent": {"Mn 3d": 61, "O 2p": 22, "Cr 3d": 3, "P 3p": 2, "the rest": 11}, "other_spins_edge_below_the_valence_band_top_eV": 0.76, "other_spins_edge_above_the_conduction_band_bottom_eV": 0.28, "top_and_bottom_have_opposite_spins": true}, "ground_state": {"method": "r²SCAN+U", "program": "our DFT code", "energy_above_hull_meV_per_atom": 90, "magnetic_order": "ferrimagnetic", "kind_of_order_is_decided_in_this_method": false}, "notes_on_the_results": {"notes": ["The remaining notes are on the crystal's structure and ground state.", "The crystal's relaxation began in space group R3 with 36 atoms in the primitive cell, and didn't keep that symmetry.", "The magnetic order is undecided, since the lowest states are too close to rank with confidence.", "The gap depends on the order: in r²SCAN+U and on the same k-points, another state, with opposed spins and no net moment, has a gap that is 0.14 eV wider.", "The electrons with a U may settle in several states, and this is the lowest that a search found in this cell."]}, "run_times": {"this_property": ["Our DFT code, r²SCAN+U single point with density of states (36 atoms, 100 k-points, 8×8×8 k-mesh for the density of states, spin-polarised): 13 min on 16 vCPUs (AMD EPYC)."]}}